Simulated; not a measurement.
{"formula": "Ba3CaSi2", "space_group": "Ibam", "property": "point defect", "of": {"defect": "interstitial Ba"}, "method": {"name": "r²SCAN supercell at one k-point, searched from several starting structures in PBEsol, corrected for its size, and set against HSE06's band edges", "program": "VASP 6.6.1, with our DFT code for the band edges and the permittivity, and pydefect 0.10.1 for the correction"}, "notes": ["Only its likeliest places were calculated, so a lower one may have been missed. Only the nearest neighbours are listed, so longer bonds may be left out."], "caution": "Some of these results are doubtful; see the notes after them.", "structure": {"cell": {"a": 7.693, "b": 16.066, "c": 7.276}, "sites": [["Ba", "4a", 0, 0, 0.25], ["Ba", "8j", 0.204, 0.313, 0], ["Ca", "4b", 0.5, 0, 0.25], ["Si", "8j", 0.2225, 0.6131, 0]], "relaxed_in": "r²SCAN", "starting_structure": "a calculated one from the Alexandria database"}, "values": {"host_band_gap_eV": 0.34, "stable_charges": [2, 1, 0], "further_charges_may_be_stable": true, "transition_levels": [{"charges": "+2/+1", "above_valence_band_eV": 0.33, "below_conduction_band_eV": 0.01, "kind": "shallow donor"}, {"charges": "+1/0", "above_valence_band_eV": 0.34, "below_conduction_band_eV": 0.0, "kind": "shallow donor"}], "formation_energy_with_fermi_level_at_valence_band_top_eV": {"+2": 0.32, "+1": 0.65, "0": 0.99}, "formation_energy_with_fermi_level_in_mid_gap_eV": 0.66, "growth_for_these_energies": {"favours_the_defect": "most", "chemical_potentials_from_elements_at_0_K_eV": {"Ba": 0.0}, "in_equilibrium_with": ["the phases into which the crystal would decompose, in its place", "elemental Ba"]}, "opposite_growth": {"chemical_potentials_from_elements_at_0_K_eV": {"Ba": -0.27}, "in_equilibrium_with": ["the phases into which the crystal would decompose, in its place", "solid Ba₂Si from the Materials Project", "solid Ba₃Si₂ (structure by analogy)"], "adds_to_formation_energy_eV": 0.27}}, "ground_state": {"method": "r²SCAN", "program": "our DFT code", "energy_above_hull_meV_per_atom": 44, "magnetic_order": "none"}, "notes_on_the_results": {"notes": ["Charges from +2 to 0 were calculated, in a supercell of 48 atoms whose images lie 10.6 Å apart. There, at one mean-value k-point, away from Γ, VASP relaxed seven defect structures with PBEsol, and then, with r²SCAN, the best at each charge that the defect held. A relaxation stops, often at its first step in the second functional, once it is predicted to gain under 4 meV more in the first or 8 meV in the second, and that gain is counted. One that runs out of steps may have up to 50 meV left. The size correction (after Kumagai and Oba) uses a static permittivity of 21 to 63 by axis, from our DFT code's perturbation theory with r²SCAN. That functional gives this crystal a direct gap of only 0.15 eV, so the permittivity is a rough one, from a coarse k-mesh that avoids the points of high symmetry.", "Aligned by the mean electrostatic potential, HSE06's valence-band top lies 0.18 eV below r²SCAN's, and its conduction-band bottom 0.03 eV above r²SCAN's, whose gap is 0.13 eV with the supercell's settings. Unless it is said below, a deep level stays put while those edges move, so its depth changes by that edge's shift.", "The level (+2/+1) is shallow: no deeper state of its electron was found by a search that began in PBEsol, and a hydrogen-like model with a calculated band mass of 0.19 free-electron masses binds it by under 0.01 eV. The level (+1/0) is shallow: no deeper state of its electron was found by a search that began in PBEsol, and a hydrogen-like model with a calculated band mass of 0.19 free-electron masses binds it by under 0.01 eV.", "At a charge of +2, it has 4 Si at 3.35 to 3.37 Å, 5 Ba at 3.39 to 4.03 Å and 1 Ca at 4.08 Å, and 2 Ba atoms have moved 0.7 Å away from it.", "These energies put the crystal 44 meV per atom above its competing phases of other formulas, so it is taken as level with them, which narrows the chemical potentials' range or fixes them.", "No run was made at a negative charge, since the search stops where PBEsol shows no level of the defect's own for more electrons, so such a state isn't ruled out.", "The remaining notes are on the crystal's structure and ground state.", "In r²SCAN, a gap as narrow as this crystal's is often half the real one, or less."], "on_the_method": {"known_error": "This sort of defect wasn't checked systematically, but donors' levels deeper than 0.1 eV were 0.4 eV from measured ones on average, and anion vacancies' 0.6 eV; formation energies were 0.5 eV off for Schottky and Frenkel pairs, nearly all in halides, and a like calculation of neutral oxygen vacancies was 0.8 eV off."}}, "run_times": {"this_property": ["Our DFT code, r²SCAN single point, 2 runs (12 atoms): 5 s (24 k-points) and 9 s (96 k-points) on 4 vCPUs (AMD EPYC).", "Our DFT code, HSE06 single point with band energies, 3 runs (12 atoms, 32 k-points): from 2.4 min to 3.3 min (both of those: bands at 4 k-points) on 16 vCPUs, summing to 8.3 min.", "Our DFT code, r²SCAN single point with band energies (12 atoms, 48 k-points, bands at 4 k-points): 17 s on 4 vCPUs (Intel Xeon).", "Our DFT code, r²SCAN DFPT permittivity and Born charges with their ground state (12 atoms, 16 k-points): 2.3 min on 16 vCPUs (AMD EPYC).", "Our DFT code, r²SCAN DFPT Γ-point phonons with their ground state (12 atoms, 16 k-points): 9.3 min on 16 vCPUs (Intel Xeon).", "pydefect, finite-size charge corrections, 7 runs: 2 s each on 4 vCPUs (AMD EPYC), summing to 14 s.", "Its runs, timed or not, include those on the perfect crystal, and any on an element, but not those behind its hull of competing phases."]}}